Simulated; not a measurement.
{"formula": "YRuIrP2", "space_group": "I-4m2", "property": "Mössbauer parameters", "of": {"nucleus": "99Ru"}, "method": {"name": "r²SCAN", "program": "dft", "known_error": "In our tests its isomer shifts missed 11 measured ones by 0.06 mm/s on average, of a range of 1.9."}, "notes": ["The parameters are for atoms at rest. Velocities are for the γ ray of 89.4 keV. The coupling is eQVzz, for the excited level's tabulated quadrupole moment Q of +231 mb (Stone, IAEA, INDC(NDS)-0833, 2021).", "The isomer shift is against Ru metal, from the density at the nucleus by a straight line that is fitted to the measured shifts of 11 sites. Four of those are complex ions, which we calculated in salts of our own choice. We haven't compared this nucleus's calculated couplings with measured ones.", "Spin–orbit coupling is left out, which can move the gradients at and beside Ir. In our tests it moved some heavy elements' by next to nothing, and Bi's in Bi₂Se₃ by over half."], "values": {"sites": {"Ru": {"isomer_shift_mm_per_s": -0.55, "quadrupole_coupling_mm_per_s": -0.13, "Vzz_1e21_V_per_m2": -1.63, "asymmetry": 0, "Vzz_axis": "along c"}}}, "structure": {"cell": {"a": 4.001, "c": 9.678}, "sites": [["Y", "2a", 0, 0, 0], ["Ru", "2c", 0, 0.5, 0.25], ["Ir", "2d", 0, 0.5, 0.75], ["P", "4e", 0, 0, 0.3817]], "relaxed_in": "r²SCAN", "starting_structure": "a calculated one from the Alexandria database"}, "ground_state": {"method": "r²SCAN", "program": "dft", "energy_above_hull_meV_per_atom": 75, "magnetic_order": "none"}, "notes_on_the_results": {"notes": ["By Löwdin's projections, Ru's d orbitals hold 7.57 electrons, and dxy + dx²−y² − (dxz + dyz)/2 − dz² is −0.16, with z along the axis of Vzz. These counts move charge from anions to cations, so they compare only between sites with like neighbours, and to about 0.03 electron. A positive imbalance makes Vzz more positive, but uneven p orbitals, which aren't counted, often outweigh it."]}, "run_times": {"this_property": ["r²SCAN single point with electric field gradients, 2 runs (5 atoms): 19 s (3,087 k-points) and 24 s (4,800 k-points) on 4 vCPUs (AMD EPYC).", "r²SCAN single point (5 atoms, 1,125 k-points): 8 s on 4 vCPUs (AMD EPYC).", "Together these used 3.4 vCPU-minutes."]}}